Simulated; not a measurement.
{"material": "amorphous Lu₀.₇Hf₀.₃O₁.₆₅ on 4H-SiC", "family": "amorphous insulators on GaN and silicon carbide", "design": {"channel": "4H-SiC", "host": "Lu", "guest": "Hf", "share": 0.3, "nitrogen": 0}, "what": "one cell of amorphous Lu₀.₇Hf₀.₃O₁.₆₅", "formula": "Hf11Lu26O61", "method": "Quenched from the melt with the learned potential PET-MAD, which also gave the vibrations, and relaxed with its cell in r²SCAN (our DFT code). The gap with vibrations is from one snapshot, so its difference from the gap at rest is noisy. A gap is at Γ. It passes over one filled level for every 20 anions, and up to as many empty ones that are spread over fewer than ten atoms. The optical permittivity is from r²SCAN in VASP.", "check_against_measurements": {"summary": "Barriers for holes were compared with 18 photoemission values from three groups, mostly of simple oxides on GaN. A change of insulator within one group's values was 0.63 eV off, against 1.03 eV for predicting no change, but among the metal oxides alone it was hardly better than predicting no change. Barriers for electrons failed the same check (1.6 eV off, no better than no change), and oxynitrides, the interface's own dipole and the other properties are unchecked.", "properties": {"barrier for holes": {"bar": "missed, with an error in a change of 0.63 eV, where 0.5 was allowed and predicting no change gives 1.03", "least_change_taken_as_resolved": "0.65 eV"}}, "failed": {"barrier for electrons": "an error in a change of 1.63 eV, against a bar of 0.50 and 1.60 for predicting no change"}}, "known_limit": "Against 12 measured cases on GaN and SiC, ten of this method's conduction edges were within about 0.8 eV, as often high as low. MgO's was about 3 eV too low, and that of an oxide of Al and Ti 1.5 eV too high. So a change in the barrier for electrons between insulators was no better than predicting none.", "caveats": ["By our own rule, a cell is partly crystallised if its cations' strongest Bragg peak is over half a perfect crystal's. Glassy ones have 0.15 to 0.4 of it, and some lie between.", "The hybrid's gaps of these glasses can miss those of real films by about 2 eV either way. Silica's is 9.9 eV against a measured 8.9 (Afanas'ev and Stesmans, 2000), and MgO's barriers on GaN are 2.3 eV for holes and 0.1 for electrons, against a measured 1.2 and 2.8 (Supardan and colleagues, 2019)."], "quench_ps": 13.8, "partly_crystallised": false, "density_g_cm3": 9.087, "optical_permittivity_zz": 3.751, "gap_ev": {"r2scan": 3.98, "hse06": 5.116, "dielectric_dependent_pbe0": 6.008, "dielectric_dependent_pbe0_with_vibrations": 5.814}, "cations": {"Hf": {"anions_around": 6.091, "median_bond_angstrom": 2.1}, "Lu": {"anions_around": 6.385, "median_bond_angstrom": 2.235}}, "largest_force_left_ev_angstrom": 0.049, "structure_from_learned_potential": {"lattice_angstrom": [[11.077, 0.0, 0.0], [0.0, 11.077, 0.0], [0.0, 0.0, 11.077]], "sites_fractional": [["O", 0.0612, 0.5592, 0.1258], ["Hf", 0.2841, 0.2217, 0.2877], ["Hf", 0.9402, 0.2526, 0.3823], ["O", 0.3052, 0.7465, 0.5266], ["Lu", 0.919, 0.4197, 0.1114], ["Lu", 0.9679, 0.2027, 0.686], ["O", 0.0608, 0.0312, 0.111], ["O", 0.5486, 0.1406, 0.6589], ["Lu", 0.1603, 0.1838, 0.0297], ["O", 0.6253, 0.1403, 0.4317], ["O", 0.3645, 0.2354, 0.9874], ["O", 0.5478, 0.8719, 0.5018], ["O", 0.7864, 0.8707, 0.6395], ["O", 0.7901, 0.016, 0.9329], ["Lu", 0.2026, 0.7895, 0.3802], ["Lu", 0.3659, 0.158, 0.8062], ["O", 0.1087, 0.1595, 0.3371], ["O", 0.4539, 0.2481, 0.2162], ["O", 0.2978, 0.3996, 0.361], ["Hf", 0.6644, 0.5353, 0.0253], ["O", 0.6383, 0.5782, 0.826], ["Lu", 0.6996, 0.5234, 0.3271], ["O", 0.3285, 0.7804, 0.0436], ["O", 0.1632, 0.2089, 0.8441], ["O", 0.8462, 0.6266, 0.4073], ["O", 0.7786, 0.1913, 0.7093], ["O", 0.5136, 0.0557, 0.8868], ["O", 0.1002, 0.8008, 0.9425], ["O", 0.6241, 0.3819, 0.4356], ["Lu", 0.4077, 0.4001, 0.0816], ["O", 0.5495, 0.408, 0.9506], ["Lu", 0.2991, 0.3795, 0.5488], ["O", 0.536, 0.9145, 0.0947], ["Lu", 0.9614, 0.9149, 0.5738], ["O", 0.8939, 0.8641, 0.3879], ["O", 0.3368, 0.1733, 0.4555], ["O", 0.5884, 0.6968, 0.0405], ["Lu", 0.2452, 0.6581, 0.6791], ["Hf", 0.8502, 0.0987, 0.0825], ["O", 0.037, 0.4043, 0.3554], ["Lu", 0.7946, 0.4345, 0.7728], ["Lu", 0.9782, 0.5187, 0.5118], ["Hf", 0.9966, 0.9863, 0.2897], ["O", 0.9602, 0.2413, 0.0463], ["Lu", 0.939, 0.7025, 0.2463], ["Lu", 0.6384, 0.2585, 0.2767], ["O", 0.6573, 0.6647, 0.584], ["Lu", 0.6746, 0.0366, 0.7787], ["O", 0.8113, 0.4489, 0.9601], ["O", 0.6221, 0.8476, 0.8288], ["Lu", 0.4488, 0.866, 0.9131], ["Lu", 0.2175, 0.6319, 0.0004], ["O", 0.8172, 0.3524, 0.2689], ["O", 0.3313, 0.5033, 0.906], ["O", 0.0957, 0.6288, 0.3673], ["O", 0.8761, 0.6049, 0.7039], ["Lu", 0.1729, 0.0975, 0.5364], ["Hf", 0.2193, 0.9158, 0.1116], ["O", 0.8522, 0.9102, 0.1543], ["Lu", 0.7215, 0.7985, 0.4571], ["O", 0.0709, 0.7807, 0.6853], ["O", 0.5886, 0.457, 0.1742], ["Lu", 0.4836, 0.6879, 0.5109], ["O", 0.8648, 0.3428, 0.5321], ["Hf", 0.483, 0.4638, 0.788], ["O", 0.9494, 0.1092, 0.5046], ["Lu", 0.4659, 0.7484, 0.1841], ["Hf", 0.1751, 0.4944, 0.2628], ["O", 0.111, 0.5734, 0.8451], ["Hf", 0.6698, 0.2599, 0.5695], ["Lu", 0.4737, 0.0436, 0.5188], ["Lu", 0.4856, 0.1051, 0.0758], ["O", 0.3269, 0.8596, 0.2614], ["O", 0.4072, 0.5507, 0.6369], ["O", 0.8015, 0.5889, 0.1589], ["O", 0.9717, 0.3715, 0.7703], ["Hf", 0.72, 0.7206, 0.7421], ["O", 0.8738, 0.1206, 0.2704], ["O", 0.0892, 0.8312, 0.2198], ["Lu", 0.7226, 0.8504, 0.0219], ["O", 0.3638, 0.3332, 0.7266], ["O", 0.2777, 0.9984, 0.9468], ["O", 0.0542, 0.0274, 0.6964], ["O", 0.3235, 0.7854, 0.7939], ["Hf", 0.9921, 0.7027, 0.8298], ["O", 0.6186, 0.383, 0.692], ["O", 0.2045, 0.3364, 0.1537], ["O", 0.291, 0.0794, 0.1696], ["O", 0.3168, 0.5719, 0.1691], ["Lu", 0.1852, 0.9238, 0.7939], ["O", 0.1422, 0.2725, 0.6022], ["O", 0.156, 0.5028, 0.6035], ["Lu", 0.158, 0.3903, 0.7826], ["O", 0.3088, 0.0273, 0.6635], ["O", 0.1106, 0.9379, 0.4421], ["O", 0.8299, 0.7374, 0.9015], ["O", 0.6781, 0.1548, 0.1138], ["O", 0.5809, 0.6841, 0.3396]]}, "structure_after_r2scan": {"lattice_angstrom": [[10.906, 0.012, 0.094], [0.012, 11.263, 0.101], [0.094, 0.101, 11.143]], "sites_fractional": [["O", 0.0626, 0.5569, 0.1302], ["Hf", 0.2802, 0.2144, 0.2834], ["Hf", 0.9369, 0.2467, 0.3819], ["O", 0.3002, 0.7513, 0.5261], ["Lu", 0.9204, 0.4169, 0.1192], ["Lu", 0.978, 0.2047, 0.695], ["O", 0.0611, 0.0302, 0.1101], ["O", 0.5512, 0.1459, 0.6642], ["Lu", 0.1566, 0.1843, 0.0264], ["O", 0.6353, 0.1471, 0.4389], ["O", 0.3585, 0.234, 0.9778], ["O", 0.5519, 0.8742, 0.4938], ["O", 0.7862, 0.8704, 0.6374], ["O", 0.7918, 0.0207, 0.9361], ["Lu", 0.1972, 0.7893, 0.3791], ["Lu", 0.3761, 0.1588, 0.7982], ["O", 0.106, 0.1599, 0.3363], ["O", 0.4504, 0.2472, 0.2065], ["O", 0.2957, 0.3864, 0.3602], ["Hf", 0.6667, 0.5363, 0.0284], ["O", 0.6366, 0.5819, 0.8315], ["Lu", 0.6948, 0.5187, 0.3305], ["O", 0.3279, 0.7781, 0.0412], ["O", 0.132, 0.2223, 0.8433], ["O", 0.8444, 0.615, 0.4154], ["O", 0.7835, 0.2061, 0.7239], ["O", 0.5176, 0.058, 0.8863], ["O", 0.1015, 0.7973, 0.9397], ["O", 0.6044, 0.3821, 0.439], ["Lu", 0.406, 0.3962, 0.0776], ["O", 0.5537, 0.4095, 0.9502], ["Lu", 0.3099, 0.3874, 0.5473], ["O", 0.5332, 0.9135, 0.0914], ["Lu", 0.9623, 0.922, 0.5747], ["O", 0.8977, 0.8541, 0.3883], ["O", 0.345, 0.1497, 0.4383], ["O", 0.5953, 0.6976, 0.045], ["Lu", 0.2445, 0.6608, 0.6794], ["Hf", 0.8434, 0.1022, 0.086], ["O", 0.0317, 0.4009, 0.3558], ["Lu", 0.7945, 0.4343, 0.7786], ["Lu", 0.9754, 0.4997, 0.5282], ["Hf", 0.9899, 0.9791, 0.282], ["O", 0.9562, 0.2421, 0.0521], ["Lu", 0.9456, 0.6856, 0.2566], ["Lu", 0.6303, 0.2587, 0.2797], ["O", 0.6513, 0.6691, 0.5931], ["Lu", 0.6827, 0.0421, 0.7808], ["O", 0.8197, 0.4529, 0.9627], ["O", 0.6271, 0.8541, 0.8309], ["Lu", 0.4498, 0.8687, 0.9117], ["Lu", 0.2155, 0.6308, 0.002], ["O", 0.8096, 0.3474, 0.2696], ["O", 0.3293, 0.5032, 0.9049], ["O", 0.103, 0.6223, 0.3669], ["O", 0.8733, 0.6108, 0.7091], ["Lu", 0.1777, 0.0971, 0.5325], ["Hf", 0.2189, 0.9144, 0.1086], ["O", 0.8452, 0.9213, 0.1573], ["Lu", 0.727, 0.7906, 0.4605], ["O", 0.0711, 0.7843, 0.6859], ["O", 0.5858, 0.4568, 0.1749], ["Lu", 0.482, 0.6958, 0.5111], ["O", 0.8495, 0.3389, 0.5216], ["Hf", 0.4841, 0.4693, 0.7894], ["O", 0.9503, 0.116, 0.5164], ["Lu", 0.4639, 0.7413, 0.1828], ["Hf", 0.1774, 0.4876, 0.2646], ["O", 0.1068, 0.5721, 0.8477], ["Hf", 0.6725, 0.2694, 0.5712], ["Lu", 0.4836, 0.0444, 0.5225], ["Lu", 0.4829, 0.1035, 0.073], ["O", 0.3242, 0.8541, 0.2569], ["O", 0.4097, 0.5555, 0.6379], ["O", 0.8033, 0.5831, 0.1648], ["O", 0.9747, 0.3937, 0.7212], ["Hf", 0.7196, 0.7225, 0.7462], ["O", 0.8722, 0.1175, 0.2735], ["O", 0.0846, 0.826, 0.2145], ["Lu", 0.7239, 0.8544, 0.024], ["O", 0.3652, 0.3379, 0.7284], ["O", 0.2762, 0.9983, 0.9412], ["O", 0.0598, 0.0269, 0.6971], ["O", 0.3303, 0.7841, 0.7898], ["Hf", 0.9913, 0.7041, 0.8305], ["O", 0.6208, 0.3901, 0.6935], ["O", 0.2004, 0.3345, 0.1509], ["O", 0.2904, 0.0758, 0.165], ["O", 0.3202, 0.567, 0.1669], ["Lu", 0.1887, 0.9206, 0.7909], ["O", 0.1572, 0.271, 0.5973], ["O", 0.1652, 0.5048, 0.6002], ["Lu", 0.1624, 0.3968, 0.7804], ["O", 0.3152, 0.0302, 0.6636], ["O", 0.1084, 0.942, 0.4356], ["O", 0.8293, 0.7406, 0.9055], ["O", 0.6719, 0.1561, 0.1185], ["O", 0.5776, 0.6792, 0.3417]]}, "run_times": ["r²SCAN and HSE06 on the channel's crystal in our DFT code (8 atoms): 8 s on 16 vCPUs (Intel Xeon).", "melt, quench and vibrations of the glass with PET-MAD, 6 runs (98 atoms): 1,496 to 2,487 s each on 4 vCPUs (AMD EPYC, Intel Xeon).", "r²SCAN relaxation of the glass in our DFT code, 6 runs (98 atoms): 164 to 827 s each on 16 vCPUs (AMD EPYC, Intel Xeon).", "levels of the glass in our DFT code, once with HSE06 and twice with dielectric-dependent PBE0, 6 runs (98 atoms): 479 to 1,295 s each on 16 vCPUs (AMD EPYC, Intel Xeon).", "melt and quench of the insulator on the channel with PET-MAD, 10 runs (270 atoms): 1,225 to 4,466 s each on 16 vCPUs (AMD EPYC, Intel Xeon).", "r²SCAN relaxation of the stack in our DFT code, 10 runs (366 atoms): 213 to 1,420 s each on 16 vCPUs (AMD EPYC, Intel Xeon)."]}